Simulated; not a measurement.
{"formula": "La2MgBi", "space_group": "P4/mmm", "property": "magnetic ground state among collinear orders", "method": {"name": "r²SCAN+rVV10", "program": "dft", "known_error": "On metals with no moment on V to Ni or in an f shell in our tests, it told rightly whether a magnet has a net moment or is an antiferromagnet in 4 of 7, gave moments to 7 of 18 that have no magnetic order, and made weak magnets' moments several times too large. Its competing phases and elements may have used any of our builds. Put on one zero, their energies agreed within 0.13 meV per atom in nine of ten, but about one magnetic run in fifty ended in another state."}, "notes": ["The moments are spins alone, and a site's is that within a sphere whose radius is about 0.4 of its atom's shortest bond.", "The values with spin–orbit coupling rest on a further run, with no atom moved and the spins started along c. All the others leave it out."], "caution": "Some of these results are doubtful; see the notes after them.", "structure": {"cell": {"a": 4.239, "c": 7.006}, "sites": [["La", "2g", 0, 0, 0.2548], ["Mg", "1c", 0.5, 0.5, 0], ["Bi", "1d", 0.5, 0.5, 0.5]], "relaxed_in": "r²SCAN+rVV10", "starting_structure": "a calculated one from the Alexandria database"}, "values": {"magnetic_order": "antiferromagnetic", "kind_of_order_is_decided_in_this_method": false, "net_moment_μB_per_formula_unit": 0.0, "site_moments_μB": {"La": [0.25, -0.25]}, "with_spin_orbit": {"sizes_of_spin_moments_μB": {"La": 0.25}}, "without_it_on_the_same_k_points": {"sizes_of_spin_moments_μB": {"La": 0.24}}, "list_of_orders": [{"order": "the ground state's order (spins opposed in none of the La–La pairs at 3.57 Å and half at 4.25 Å)", "energy_meV_per_magnetic_atom": -3.0}, {"order": "spins opposed in all of the La–La pairs at 3.57 Å and half at 4.25 Å", "energy_meV_per_magnetic_atom": -0.6}, {"order": "spins opposed in none of the La–La pairs at 3.57 Å and all at 4.25 Å", "energy_meV_per_magnetic_atom": -0.6}, {"order": "spins opposed in all of the La–La pairs at 3.57 Å and all at 4.25 Å", "energy_meV_per_magnetic_atom": 0.0}, {"order": "parallel spins", "energy_meV_per_magnetic_atom": 0}]}, "ground_state": {"method": "r²SCAN+rVV10", "program": "dft", "energy_above_hull_meV_per_atom": 82}, "notes_on_the_results": {"notes": ["By their coarse meshes of k-points, the list's energies can be several meV off.", "The magnetic order is undecided, since the lowest states are too close to rank with confidence. One of them has a net moment of 0.8 μB per formula unit, and the values are for another. Spins are parallel out to 3.57 Å, and opposed in half of the La–La pairs at 4.24 Å and in half at 5.46 Å. The spins form alternating (100) layers, 4.2 Å apart. DFT often gives a metal weak moments that the real one lacks, so this one's may not be real.", "This is the lowest state found from 13 collinear starts. The list's distances and energies, per La, are from rougher runs with fewer k-points, on the structure relaxed from parallel spins. With the two compared states relaxed and with the full k-points, this state lies 3.2 meV per La below parallel spins. The list leaves out further states, from +1.3 up."]}}